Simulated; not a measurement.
{"formula": "Mg6Sb5", "space_group": "R-3c", "property": "relaxed structure and formation energy", "method": {"name": "r²SCAN+rVV10", "program": "dft"}, "notes": ["A learned potential took the relaxation's first steps, and DFT finished it. No distortion of lower symmetry was looked for, except any that an order of spins or orbitals brings, so the crystal may be unstable against one.", "The values with spin–orbit coupling rest on a further run, with no atom moved. All the others leave it out.", "The hull is built from a list of measured and predicted phases of these elements, in the same method. Most of those were relaxed by a learned potential and then loosely by DFT, which in a few left the potential's cell as it was.", "The states at the Fermi level are averaged over about 0.1 eV.", "A label such as Sb1 counts that element's sites, in the structure's order.", "The formation energy is relative to hcp Mg and rhombohedral Sb.", "Our list of phases has no other structure of this formula, so none was compared."], "values": {"formation_energy_eV_per_atom": -0.345, "energy_above_hull_meV_per_atom": 103, "cohesive_energy_eV_per_atom": 2.61, "band_gap_eV": 0.0, "states_at_fermi_level_per_eV_per_atom": 0.6, "unenhanced_sommerfeld_coefficient_mJ_per_K2_per_mol_of_atoms": 1.42, "density_g_per_cm3": 4.05, "volume_Å3_per_atom": 28.12, "magnetic_order": "none", "formation_energy_with_spin_orbit_eV_per_atom": -0.349, "band_gap_with_spin_orbit_eV": 0.0, "states_at_fermi_level_with_spin_orbit_per_eV_per_atom": 0.53, "dimensions_of_bonding": 3, "is_polar": false, "nearest_neighbours_Å": {"Sb–Sb": 2.83, "Mg–Sb": 2.84}, "neighbours": {"Mg": "4 Sb (2 at 2.84, 1 at 2.88 and 1 at 2.93 Å) and 4 Mg (1 at 3.13, 2 at 3.58 and 1 at 3.67 Å)", "Sb1": "1 Sb at 2.83 Å and 3 Mg at 2.84 Å", "Sb2": "6 Mg (2 at 2.84, 2 at 2.88 and 2 at 2.93 Å)"}, "lowest_mixture_of_other_formulas": [{"formula": "Mg3Sb2", "space_group": "Ia-3", "share_of_atoms": 0.909, "formation_energy_eV_per_atom": -0.492, "structure_is_from": "the Materials Project"}, {"formula": "Sb", "share_of_atoms": 0.091}], "energy_above_that_mixture_meV_per_atom": 103}, "structure": {"cell": {"a": 12.791, "c": 13.099}, "sites": [["Mg", "36f", 0.0747, 0.2424, 0.4125], ["Sb", "12c", 0, 0, 0.142], ["Sb", "18e", 0.3424, 0, 0.25]], "relaxed_in": "r²SCAN+rVV10", "before_relaxation": {"source": "a guess, made by putting other elements into another crystal's structure, and relaxing or resizing it with learned potentials", "space_group": "R-3c", "cell": {"a": 12.837, "c": 13.115}, "sites": [["Mg", "36f", 0.0712, 0.2401, 0.4103], ["Sb", "12c", 0, 0, 0.1413], ["Sb", "18e", 0.3443, 0, 0.25]]}}, "notes_on_the_results": {"notes": ["The Mg₃Sb₂ in the mixture lies 7 meV per atom below its usual form, which is in space group P-3m1 (COD 1539534).", "The relaxed crystal is itself among the listed phases, one built by analogy with a form of Zn₆Sb₅.", "No lower state came from starting with parallel or opposed spins.", "Its Fermi level lies about 0.2 eV below a gap of about 0.8 eV, with 2 holes between them for every 22 atoms."], "on_the_method": {"known_error": "On compounds with a large volume per atom in our tests, it missed measured formation enthalpies by 0.06 eV per atom and volumes by 1.7% on average. Its competing phases and elements may have used any of our builds. Put on one zero, their energies agreed within 0.13 meV per atom in nine of ten, but about one magnetic run in fifty ended in another state."}}, "run_times": {"relaxation_and_ground_state": ["The learned potential PET-MAD, first guess at the structure, which DFT may not use (22 atoms): 9 s on 4 vCPUs (Intel Xeon).", "r²SCAN+rVV10 single point, 11 runs: from 7 s (22 atoms, 54 k-points, light settings) to 42 s (44 atoms, 32 k-points, spin-polarised, light settings) on 16 vCPUs (AMD EPYC), summing to 3.2 min.", "r²SCAN+rVV10 relaxation (22 atoms, 80 k-points, 5 steps): 16 s on 16 vCPUs (AMD EPYC).", "r²SCAN+rVV10 single point with band energies (22 atoms, 108 k-points, bands at 69 k-points): 34 s on 16 vCPUs (AMD EPYC).", "r²SCAN+rVV10 single point with density of states (22 atoms, 54 k-points, 432-point k-mesh for the density of states): 15 s on 16 vCPUs (AMD EPYC).", "r²SCAN+rVV10+SOC single point with density of states (22 atoms, 54 k-points, 432-point k-mesh for the density of states): 55 s on 16 vCPUs (AMD EPYC).", "Together these used 84 vCPU-minutes."]}}